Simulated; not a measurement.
{"formula": "SrAu2Ge2", "space_group": "I4/mmm", "property": "a calculation that gave no result", "of": {"calculation": "a search for hops corrected by DFT", "settings": {"ion": "Au", "by": "interstitial", "directions": 3}}, "method": {"name": "a search for hops corrected by DFT, for the crystal as relaxed in r²SCAN", "program": "UPET 0.3.1, and the DFT code"}, "structure": {"cell": {"a": 4.549, "c": 10.365}, "sites": [["Sr", "2a", 0, 0, 0], ["Au", "4d", 0, 0.5, 0.25], ["Ge", "4e", 0, 0, 0.3789]], "relaxed_in": "r²SCAN", "starting_structure": "a measured one from the Crystallography Open Database"}, "ground_state": {"method": "r²SCAN", "program": "dft", "energy_above_hull_meV_per_atom": 0, "magnetic_order": "none"}, "notes_on_the_results": {"notes": ["No barrier is given for interstitial Au in all three directions, since DFT didn't settle the saddle in 10 steps from the learned potential's structure. The search ran in the learned potential PET-MAD, in a supercell of 45 atoms that repeats every 10.4 Å, with the crystal's lattice held. The interstitial is neutral, since the crystal is a metal. As the potential relaxes it in this supercell, without DFT, the interstitial can rest in several forms. Form A is at (0.00, 0.50, 0.00), with 4 Ge at 2.65 to 2.71 Å, 2 Sr at 2.80 Å and 2 Au at 2.81 Å. Form B, which is 0.20 eV higher, is at (0.29, 0.50, 0.00), with 2 Ge at 2.39 Å, 2 Au at 2.86 Å and 2 Sr at 2.94 Å. Form C, which is 0.60 eV higher, is spread out, with 3 Au atoms off their sites in place of 2, whose sites span 3.22 Å. Form D, which is 0.63 eV higher, is at (0.35, 0.35, 0.22), with 2 Ge at 2.35 to 2.65 Å and 2 Au at 2.59 Å. In r²SCAN, form A is the lowest, and form B is 0.36 eV higher and form C is 0.51 eV higher. Energies are counted from the interstitial's lowest form, and the potential's values, in the same supercell, are in brackets. Those values, all of the potential's other figures below and the lengths of the hops come from structures that the potential relaxed and DFT didn't. The interstitial's hop calculated in r²SCAN is one from form B to form C, in which 3 atoms move, but not in step, by 2.68, 1.60 and 0.95 Å, with its saddle at 0.78 eV (0.71). DFT's steps broke off before they had settled the saddle at 0.78 eV, so that energy is only the last step's, and is no result. The potential's own energies, on structures that it relaxed and DFT didn't, give 0.71 eV in this supercell. Taken as they stand, DFT's give a path in all three directions at 0.78 eV. That figure comes from a run that broke down, so it is no result. Within one search, any second potential only recalculates the energies, with no atom moved, and its figures aren't given here."]}, "run_times": {"this_calculation": ["The learned potential PET-MAD, relaxations and nudged elastic bands for an interstitial's hops, then single points of the smaller cell in PET-OMat (46 atoms, at least 19 paths, minima and saddles relaxed again with 271 atoms): 86 min on 16 vCPUs (AMD EPYC).", "The learned potential PET-MAD, finite-difference Hessian to precondition DFT's steps, 4 runs (46 atoms): 30 to 35 s each on 4 vCPUs (AMD EPYC), summing to 2.2 min.", "r²SCAN single point, 17 runs (46 atoms, 4×4×4 k-mesh): 63 s to 2.6 min each on 16 vCPUs, summing to 31 min.", "Together these used 32 vCPU-hours."]}}